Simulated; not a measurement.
{"reaction": "Sn(NEt2)4 + H2O → Sn(NEt2)3(OH) + HNEt2", "what": "Exchange of NEt2 in tetrakis(diethylamido)tin with H2O, in the gas", "ligands": {"NEt2": "diethylamido", "OH": "hydroxo"}, "about": "Each species is calculated as one uncharged molecule in vacuum, in its lowest form found, whatever its form in a real solid, liquid or vapour. Molecules are chosen to fill series, and some have never been made.", "series": ["Exchange of NEt2 in M(NEt2)4 with H2O, in the gas", "Exchange of X in SnX4 with H2O, in the gas", "Exchange of NEt2 in Sn(NEt2)4 with a co-reactant, in the gas"], "method": {"program": "The DFT code, in Gaussian basis sets, with all electrons and scalar relativity (X2C).", "structures": "Shapes, conformers and spins were searched with the learned potential OrbMol-v2. The lowest few of each spin were then relaxed in PBE0-D3(BJ), which also gave the harmonic vibrations. That used x2c-TZVPPall on C and H, and the energies' basis on other atoms.", "energies": "Single points on those structures, each with a search for lower electronic states, in x2c-TZVPPall (quadruple zeta from K on) with added diffuse functions, and with no counterpoise correction. Open shells are unrestricted, and so is a singlet where that lowers it. Each species has the spin that is lowest in ωB97M-V, which is the main method. ωB97M(2) is a double hybrid.", "thermal_terms": "An ideal gas at 1 bar, of rigid rotors with PBE0-D3(BJ)'s unscaled harmonic vibrations. The entropy of modes under about 100 cm⁻¹ is damped by Grimme's formula. Only one conformer counts, so entropies and free energies of floppy molecules are rough. All the methods share these terms, and the spin–orbit shift.", "charges_and_bond_orders": "Intrinsic charges and spin populations come from the DFT code's own form of intrinsic atomic orbitals, and bond orders are Wiberg–Mayer indices in similar orbitals.", "spin_orbit_coupling": "Its shift is that of self-consistent two-component PBE0, in a triple-zeta basis with spin–orbit core potentials on heavy atoms. A light degenerate radical has its first-order lowering instead, and a free F, Cl or Br atom has its hydride's shift plus that lowering (an atom's from the DFT code's built-in PBE atom)."}, "check_against_measurements": "This reaction counts as unchecked, as the check had too few cases like it. On 30 measured exchange enthalpies (nearly all the mean, per ligand, of replacing all of a centre's halides, methyls or hydrides with HF or water), ωB97M-V is off by a mean of 5 kJ/mol (11%), and passes the marks that were set beforehand.", "check_of_the_search": "Of 139 random reactions that were searched again, with 2.5 times the effort and other random starts, 0 of 263 species and 2 of 32 saddles came out over 4 kJ/mol lower. The largest fall in a barrier was 41 kJ/mol (13%). The reaction enthalpies moved by a mean of 0.1 kJ/mol (0.04%). That leaves out 1 whose repeat hadn't ended.", "products_less_reactants": {"enthalpy_at_298_K_kJ_per_mol": {"ωB97M-V": -31.6, "PBE0-D3(BJ)": -32.1, "r²SCAN-D4": -42.3, "ωB97M(2)": -34.4}, "agreement": "The 4 values agree on its sign. They span 11 kJ/mol, or 34% of ωB97M-V's.", "its_parts_kJ_per_mol": {"ωB97M-V electronic energy": -33.0, "spin–orbit shift": 0.1, "PBE0-D3(BJ) zero-point energy": 4.7, "heating to 298 K": -3.4}, "PBE0-D3(BJ)_entropy_at_298_K_J_per_mol_K": 53, "ωB97M-V_Gibbs_energy_at_1_bar_kJ_per_mol": {"298 K": -48, "500 K": -59, "700 K": -71}, "D3(BJ)_dispersion's_part_of_PBE0's_value_kJ_per_mol": 29.6}, "barrier": {"path": "One step, in the reactant's spin, in which one molecule of the co-reactant binds to the centre, and passes a hydrogen to the leaving ligand's donor atom. No other mechanism was searched, and one may be faster. Any complex of the two reactants isn't calculated here. Where a Lewis acid meets a base such as NH3 or H2O, the barrier from their complex can be higher by 100 kJ/mol or more.", "search": "It's the lowest found in 48 tries with the learned potential OrbMol-v2, refined in PBE0-D3(BJ). Only the potential's own saddle, which lies close by, was followed downhill to both sides.", "check_against_measurements": "This kind of step is unchecked, as the check had no such case. A check on 9 measured activation energies (of β-hydride elimination from alkyls of B, Al and Ga, and of the decay of SiH4, Si2H6 and GeH4) missed its marks, as only 5 gave a saddle in PBE0. With ωB97M-V added for such saddles, 9 of the same cases give one, and ωB97M-V is off by a mean of 10 kJ/mol (6.3%), and most on Si2H6, whose saddle lies under its products. Its changes between like molecules are 83% off, and too few are clear for a verdict.", "from_the_separate_reactants_to_the_saddle_without_tunnelling": {"enthalpy_at_298_K_kJ_per_mol": {"ωB97M-V": 4.4, "PBE0-D3(BJ)": -1.3, "r²SCAN-D4": -13.2, "ωB97M(2)": 5.1}, "agreement": "The 4 values disagree on its sign. They span 18 kJ/mol, or 417% of ωB97M-V's.", "its_parts_kJ_per_mol": {"ωB97M-V electronic energy": 9.3, "spin–orbit shift": 0.1, "PBE0-D3(BJ) zero-point energy": 0.4, "heating to 298 K": -5.4}, "PBE0-D3(BJ)_entropy_at_298_K_J_per_mol_K": -162, "ωB97M-V_Gibbs_energy_at_1_bar_kJ_per_mol": {"298 K": 53, "500 K": 86, "700 K": 119}, "D3(BJ)_dispersion's_part_of_PBE0's_value_kJ_per_mol": -13.0}, "saddle_in_PBE0-D3(BJ)": {"imaginary_wavenumber_cm⁻¹": 966, "breaking": [{"bond": "O–H", "length_Å": 1.198, "order": 0.42}, {"bond": "Sn–N", "length_Å": 2.179, "order": 0.54}], "forming": [{"bond": "N–H", "length_Å": 1.289, "order": 0.43}, {"bond": "Sn–O", "length_Å": 2.377, "order": 0.25}], "moving_hydrogen's_intrinsic_charge_e": 0.33, "centre's_intrinsic_charge_e": 1.47, "atoms_Å": "Sn 0.000 0.000 0.000; C -0.674 1.466 -3.607; C -0.360 0.115 -2.983; N -1.027 -0.168 -1.729; C -2.470 -0.082 -1.743; C -3.127 -1.088 -2.676; H -0.094 1.600 -4.523; H -0.417 2.268 -2.914; H -1.729 1.554 -3.874; H -0.597 -0.678 -3.706; H 0.717 0.043 -2.816; H -2.818 0.927 -2.014; H -2.826 -0.261 -0.726; H -2.867 -0.904 -3.720; H -4.214 -1.027 -2.592; H -2.820 -2.106 -2.428; C 1.431 -3.002 -1.378; C 1.748 -2.404 -0.012; N 1.788 -0.957 0.055; C 3.077 -0.340 -0.133; C 3.625 -0.298 -1.556; H 1.369 -4.092 -1.315; H 0.470 -2.631 -1.743; H 2.187 -2.746 -2.121; H 2.712 -2.789 0.345; H 1.002 -2.770 0.701; H 3.041 0.681 0.258; H 3.805 -0.865 0.503; H 3.814 -1.300 -1.941; H 4.571 0.251 -1.586; H 2.921 0.190 -2.234; C -0.089 -1.910 3.231; C -1.182 -1.057 2.598; N -1.272 -1.121 1.157; C -1.792 -2.369 0.635; C -3.272 -2.590 0.918; H -0.088 -1.794 4.318; H 0.895 -1.619 2.854; H -0.230 -2.970 3.015; H -2.149 -1.333 3.039; H -1.026 -0.016 2.889; H -1.639 -2.375 -0.446; H -1.233 -3.238 1.017; H -3.476 -2.669 1.987; H -3.871 -1.768 0.522; H -3.612 -3.518 0.452; C 2.052 2.744 2.660; C 1.176 1.524 2.430; N 0.221 1.706 1.337; C -0.939 2.502 1.717; C -1.913 2.679 0.572; H 1.465 3.622 2.931; H 2.624 2.986 1.761; H 2.760 2.555 3.469; H 1.807 0.661 2.201; H 0.640 1.273 3.352; H -1.451 2.038 2.569; H -0.597 3.486 2.057; H -2.720 3.352 0.863; H -2.368 1.726 0.294; H -1.419 3.095 -0.307; O 1.044 1.938 -0.897; H 0.797 2.121 0.261; H 1.974 1.960 -1.120"}}, "rates": {"method": "Transition-state theory for this one path, with no tunnelling or recrossing, for a free precursor molecule in 100 Pa of the co-reactant. It's capped where the step or its reverse would outrun the collisions of hard spheres 5 Å across. Where the two bind by over about 90 kJ/mol, most of the precursor can be held as their complex, and reacts more slowly than this. It's the forward rate alone, in the high-pressure limit, so a small molecule at a reactor's pressure can be far slower, and a surface far faster. The rates aren't checked against measurements, and an error of 10 kJ/mol changes one 8-fold at 300 °C. The methods share their entropies, whose error can be tenfold too, and isn't in the spread.", "200 °C": {"log10_of_the_rate_per_s": {"ωB97M-V": 1.0, "PBE0-D3(BJ)": 1.6, "r²SCAN-D4": 2.9, "ωB97M(2)": 0.9}, "spread_across_methods_in_powers_of_ten": 2.0, "in_ωB97M-V": {"set_by": "the saddle", "ΔH_kJ_per_mol": 5, "log10_of_the_prefactor_of_exp(−ΔH/RT)_per_s": 1.5}}, "300 °C": {"log10_of_the_rate_per_s": {"ωB97M-V": 1.2, "PBE0-D3(BJ)": 1.7, "r²SCAN-D4": 2.8, "ωB97M(2)": 1.1}, "spread_across_methods_in_powers_of_ten": 1.7, "in_ωB97M-V": {"set_by": "the saddle", "ΔH_kJ_per_mol": 5, "log10_of_the_prefactor_of_exp(−ΔH/RT)_per_s": 1.6}}, "400 °C": {"log10_of_the_rate_per_s": {"ωB97M-V": 1.3, "PBE0-D3(BJ)": 1.7, "r²SCAN-D4": 2.7, "ωB97M(2)": 1.2}, "spread_across_methods_in_powers_of_ten": 1.4, "in_ωB97M-V": {"set_by": "the saddle", "ΔH_kJ_per_mol": 6, "log10_of_the_prefactor_of_exp(−ΔH/RT)_per_s": 1.7}}}, "species": [{"species": "Sn(NEt2)4", "name": "tetrakis(diethylamido)tin", "formula": "C16H40N4Sn", "spin": "singlet", "starts_relaxed": {"by the learned potential": 68, "by DFT, until clearly higher": 2}, "in_PBE0-D3(BJ)": {"bonds_to_the_centre": [{"ligand": "NEt2", "count": 3, "distances_Å": {"Sn–N": 2.021}, "bond_order": 0.8, "relaxed_force_constant_N_per_m": 277, "ligand's_intrinsic_charge_e": -0.36}, {"ligand": "NEt2", "count": 1, "distances_Å": {"Sn–N": 2.047}, "bond_order": 0.76, "relaxed_force_constant_N_per_m": 237, "ligand's_intrinsic_charge_e": -0.35}], "angles_degrees": {"N–Sn–N": [103, 106, 109, 114, 116]}, "centre's_charge_e": {"intrinsic": 1.44, "Bader": 2.17}, "dipole_moment_D": 0.48, "highest_filled_level_eV": -5.66, "orbital_gap_eV": 5.44, "zero_point_energy_kJ_per_mol": 1459.1, "entropy_at_298_K_J_per_mol_K": 787, "strongest_harmonic_infrared_bands_[cm⁻¹,km/mol]": [[1046, 140], [1238, 170], [2948, 169], [3115, 162], [3122, 192]], "atoms_Å": "Sn 0.000 0.000 0.000; C 0.001 1.884 -3.501; C 0.044 0.453 -2.985; N -0.808 0.178 -1.844; C -2.204 0.529 -1.992; C -2.910 -0.237 -3.099; H 0.720 2.011 -4.313; H 0.250 2.595 -2.711; H -0.983 2.149 -3.892; H -0.206 -0.227 -3.812; H 1.071 0.212 -2.700; H -2.340 1.608 -2.164; H -2.714 0.319 -1.048; H -2.491 -0.004 -4.080; H -3.971 0.021 -3.124; H -2.819 -1.314 -2.945; C 1.844 -3.182 -0.256; C 1.970 -1.922 -1.103; N 1.871 -0.664 -0.385; C 2.956 -0.370 0.529; C 4.256 -0.018 -0.179; H 1.939 -4.073 -0.881; H 2.620 -3.235 0.510; H 0.872 -3.213 0.241; H 1.189 -1.937 -1.870; H 2.920 -1.950 -1.653; H 2.656 0.473 1.156; H 3.146 -1.202 1.223; H 4.624 -0.847 -0.787; H 5.033 0.224 0.549; H 4.115 0.843 -0.835; C 0.415 -1.337 2.908; C -0.976 -1.643 2.391; N -1.145 -1.341 0.990; C -2.193 -2.079 0.328; C -3.603 -1.741 0.795; H 0.480 -1.547 3.977; H 0.680 -0.283 2.772; H 1.164 -1.940 2.393; H -1.172 -2.716 2.535; H -1.715 -1.121 3.020; H -2.114 -1.911 -0.749; H -2.027 -3.158 0.478; H -3.732 -1.956 1.857; H -3.823 -0.682 0.643; H -4.343 -2.326 0.244; C 1.825 2.867 -0.292; C 0.456 2.939 0.351; N 0.113 1.733 1.084; C -0.937 1.947 2.064; C -2.298 2.352 1.514; H 2.028 3.777 -0.861; H 1.905 2.023 -0.982; H 2.602 2.750 0.464; H 0.444 3.772 1.067; H -0.288 3.198 -0.419; H -1.057 1.039 2.659; H -0.590 2.723 2.761; H -3.009 2.512 2.328; H -2.702 1.571 0.867; H -2.242 3.275 0.935"}}, {"species": "H2O", "name": "water", "formula": "H2O", "smiles": "O", "spin": "singlet"}, {"species": "Sn(NEt2)3(OH)", "name": "tris(diethylamido)(hydroxo)tin", "formula": "C12H31N3OSn", "spin": "singlet", "starts_relaxed": {"by the learned potential": 64, "by DFT, until clearly higher": 2}, "in_PBE0-D3(BJ)": {"bonds_to_the_centre": [{"ligand": "NEt2", "count": 3, "distances_Å": {"Sn–N": 2.024}, "bond_order": 0.78, "relaxed_force_constant_N_per_m": 260, "ligand's_intrinsic_charge_e": -0.35}, {"ligand": "OH", "count": 1, "distances_Å": {"Sn–O": 1.974}, "bond_order": 0.71, "relaxed_force_constant_N_per_m": 305, "ligand's_intrinsic_charge_e": -0.49}], "angles_degrees": {"N–Sn–N": [110, 113, 114], "N–Sn–O": [104, 107, 108]}, "centre's_charge_e": {"intrinsic": 1.53, "Bader": 2.22}, "dipole_moment_D": 1.43, "highest_filled_level_eV": -5.9, "orbital_gap_eV": 5.65, "zero_point_energy_kJ_per_mol": 1128.0, "entropy_at_298_K_J_per_mol_K": 696, "strongest_harmonic_infrared_bands_[cm⁻¹,km/mol]": [[833, 103], [1196, 159], [2931, 162], [3117, 127], [3130, 139]], "atoms_Å": "Sn 0.000 0.000 0.000; C -2.791 -2.687 1.618; C -2.385 -1.252 1.318; N -1.694 -1.105 0.051; C -2.551 -1.207 -1.107; C -1.807 -1.010 -2.410; H -3.482 -3.081 0.871; H -3.287 -2.747 2.589; H -1.912 -3.335 1.639; H -3.282 -0.611 1.344; H -1.728 -0.901 2.118; H -3.381 -0.481 -1.048; H -3.023 -2.198 -1.127; H -1.362 -0.011 -2.481; H -1.009 -1.747 -2.521; H -2.484 -1.116 -3.259; C 2.057 2.643 -0.390; C 0.609 2.931 -0.057; N -0.298 1.924 -0.586; C -1.688 2.349 -0.587; C -2.309 2.600 0.781; H 2.382 1.683 0.021; H 2.704 3.412 0.035; H 2.213 2.617 -1.470; H 0.323 3.892 -0.505; H 0.514 3.057 1.031; H -1.758 3.266 -1.188; H -2.282 1.598 -1.114; H -3.357 2.892 0.680; H -1.792 3.396 1.318; H -2.270 1.700 1.400; C 1.579 -2.863 0.338; C 1.613 -2.295 -1.064; N 1.470 -0.853 -1.101; C 1.732 -0.290 -2.415; C 3.216 -0.156 -2.716; H 2.377 -2.434 0.950; H 0.620 -2.672 0.827; H 1.716 -3.945 0.314; H 2.573 -2.558 -1.523; H 0.842 -2.796 -1.674; H 1.268 0.698 -2.478; H 1.256 -0.899 -3.200; H 3.694 0.502 -1.989; H 3.369 0.262 -3.714; H 3.726 -1.120 -2.683; O 0.586 0.046 1.884; H 1.393 -0.453 2.018"}}, {"species": "HNEt2", "name": "diethylamine", "formula": "C4H11N", "smiles": "CCNCC", "spin": "singlet"}], "run_times": ["search over shapes, conformers and spins, with the learned potential OrbMol-v2, 4 runs (3 to 61 atoms): 13 to 1,665 s each on 4 vCPUs (AMD EPYC).", "PBE0-D3(BJ) relaxations and vibrations, in the DFT code, 2 runs (48 to 61 atoms): 687 to 1,316 s each on 32 vCPUs (AMD EPYC, Intel Xeon).", "single points in four functionals, with PBE0's charges and bond orders, in the DFT code, 3 runs (48 to 64 atoms): 313 to 576 s each on 32 vCPUs (AMD EPYC).", "PBE0-D3(BJ) relaxations and vibrations, in the DFT code, 2 runs (3 to 16 atoms): 7 to 40 s each on 4 vCPUs (AMD EPYC).", "single points in four functionals, with PBE0's charges and bond orders, in the DFT code, 2 runs (3 to 16 atoms): 13 to 66 s each on 4 vCPUs (AMD EPYC).", "PBE0 single points without and with spin–orbit coupling, in the DFT code, 2 runs (61 to 64 atoms): 39 to 45 s each on 32 vCPUs (AMD EPYC).", "PBE0 single points without and with spin–orbit coupling, in the DFT code, 2 runs (3 to 16 atoms): 3 to 6 s each on 4 vCPUs (AMD EPYC).", "PBE0 single points without and with spin–orbit coupling, in the DFT code (48 atoms): 56 s on 16 vCPUs (AMD EPYC).", "search for the saddle point, with the learned potential OrbMol-v2 (64 atoms): 5,084 s on 4 vCPUs (AMD EPYC).", "PBE0-D3(BJ) saddle search and vibrations, in the DFT code (64 atoms): 821 s on 32 vCPUs (AMD EPYC)."]}